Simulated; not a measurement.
{"formula": "Ta4CoNi", "space_group": "P4/mcc", "property": "Bader charges", "method": {"name": "r²SCAN, with Bader's analysis of the density", "program": "our DFT code", "known_error": "In our tests on over 100 crystals, our DFT code's and VASP's mean charges of an element differed by 0.01 e in the median, and by about 0.3 e at most, in perchlorates, where our DFT code's match a calculation with all the electrons."}, "notes": ["A Bader charge is not an oxidation state: in a salt it's usually smaller, and in an alloy it also counts how the atoms share the space.", "Our own script averages the atoms' charges, and gives any maximum of the density on a bond between two like atoms of a non-metal or metalloid to those atoms.", "Electrons between the atoms, as in an electride, count as an atom's unless the density has a maximum there.", "The values leave out spin–orbit coupling."], "structure": {"cell": {"a": 6.137, "c": 4.901}, "sites": [["Ta", "8m", 0.1574, 0.337, 0], ["Co", "2a", 0, 0, 0.25], ["Ni", "2c", 0.5, 0.5, 0.25]], "relaxed_in": "r²SCAN", "starting_structure": "a calculated one from the Alexandria database"}, "values": {"mean_charges_e": {"Ta": 0.64, "Co": -1.32, "Ni": -1.26}, "mean_basin_volumes_Å3": {"Ta": 16.0, "Co": 14.0, "Ni": 14.3}}, "ground_state": {"method": "r²SCAN", "program": "our DFT code", "energy_above_hull_meV_per_atom": 0, "magnetic_order": "none"}, "run_times": {"this_property": ["Our DFT code, r²SCAN single point with Bader charges (12 atoms, 448 k-points): 2.0 min on 4 vCPUs (Intel Xeon)."]}}